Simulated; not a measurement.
{"material": "amorphous As₃₉Ge₆Te₅₅", "family": "selector and phase-change alloys", "design": {"base": "Te", "second": "As", "second_percent": 39, "third": "Ge", "third_percent": 6, "fourth": null, "fourth_percent": 0}, "nominal_atomic_percent": {"As": 39.0, "Ge": 6.0, "Te": 55.0}, "method": "One cell of this glass, which learned potentials quenched from the melt and DFT then relaxed. One cell's values scatter about the glass's. The melts were cooled under a load, which was chosen to bring six trial glasses near their measured densities. So fast a quench leaves more disorder than a real glass has, and the composition may really crystallise or unmix. VASP then calculated the cells in r²SCAN+rVV10 at one k-point, without spin. A cell counts as relaxed if no force is over 0.15 eV/Å. A learned potential proposes how the ions follow a strain or a field, and directions in which it slides are pinned. That can leave one cell's modulus a fifth too high. The moduli are Voigt's averages, an upper bound. Neighbours are counted within 0.4 Å of the sum of their covalent radii but not across four-membered rings, and their means are over the atoms. The mean bond length averages each kind of bond's median. The formation energy is from the elements' crystals and molecules, whose runs had their own cutoff and k-meshes, with no correction. The electrons' responses are plain r²SCAN's. The spectrum is of independent electrons on a finer mesh, with the empty bands raised by HSE06's shift. Tauc's line is fitted where α is 100,000 to 400,000 per cm. The index is at 1550 nm, from that spectrum alone. The index leaves out the defects' absorption, below the Tauc gap or under 0.25 eV in r²SCAN. A nearly gapless cell's index can be a fifth from the others'.", "check_against_measurements": {"summary": "Against measurements on chalcogenide films and glasses, this method's mean error, and its root-mean-square error in a change, were: density 3% low and 4% (32 cases, and 1 with no value); Young's modulus 14% low and 20% (32 cases); index 7% high and 11% (18 cases); dielectric constant κ 4% high and 24% (8 cases, and 2 with no value); Tauc gap 22% low and 29% (27 cases). Over amorphous materials of all sorts, they were 1% high and 2% for 50 bond lengths, and 1% high and 13% for 53 coordination numbers. Between like materials the Tauc gap did no better than predicting no change. There were too few cases to judge dielectric constant κ. No formation energy or thermal conductivity was compared.", "properties": {"density": {"bar": "met", "least_change_taken_as_resolved": "10%"}, "Young's modulus": {"bar": "missed, with an error in a change of 20%, against a bar of 13% and 44% for predicting no change", "least_change_taken_as_resolved": "22%"}, "refractive index": {"bar": "missed, with an error in a change of 11%, against a bar of 3.5% and 22% for predicting no change", "least_change_taken_as_resolved": "13%"}, "mean bond length": {"bar": "missed, with an error in a change of 2.7% among films, against a bar of 2% and 22% for predicting no change", "least_change_taken_as_resolved": "4%"}, "mean coordination number": {"bar": "missed, with an error in a change of 13% (15% among films), against a bar of 10% and 69% for predicting no change", "least_change_taken_as_resolved": "17%"}}, "failed": {"Tauc gap, between like materials": "an error in a change of 29%, against a bar of 9% and 24% for predicting no change"}}, "atoms_in_the_cell": {"As": 38, "Ge": 6, "Te": 54}, "density_g_per_cm3": 5.325, "youngs_modulus_gpa": 21.795, "mean_coordination": 2.571, "mean_bond_length_angstrom": 2.639, "formation_energy_ev_per_atom": 0.09, "bulk_modulus_gpa": 15.399, "shear_modulus_gpa": 8.621, "failures": [], "structure_from_the_learned_potential": {"cubic_cell_side_angstrom": 14.546, "positions_angstrom": {"As": [[9.094, 5.361, 6.554], [6.204, 2.177, 11.915], [6.346, 8.171, 10.66], [2.425, 1.141, 3.799], [11.837, 3.451, 2.802], [0.373, 11.254, 6.401], [3.892, 5.562, 7.24], [12.341, 9.5, 11.611], [6.121, 7.739, 5.914], [5.502, 13.488, 13.015], [0.862, 7.35, 3.984], [4.561, 6.636, 9.982], [11.084, 11.396, 12.641], [8.467, 1.773, 12.774], [2.04, 10.716, 0.286], [3.004, 0.879, 6.172], [4.119, 5.626, 12.172], [5.071, 2.215, 6.096], [12.552, 5.7, 13.459], [12.819, 12.645, 3.854], [8.151, 13.636, 1.615], [3.321, 7.696, 13.286], [1.686, 2.824, 6.938], [9.088, 10.254, 11.677], [8.707, 0.982, 6.909], [9.85, 7.709, 6.317], [12.481, 3.403, 14.41], [10.48, 9.059, 9.976], [11.418, 0.123, 3.544], [5.949, 14.532, 10.773], [10.87, 11.218, 4.399], [6.536, 5.423, 12.542], [2.475, 13.067, 0.781], [14.306, 3.828, 2.953], [5.143, 9.299, 13.75], [13.083, 5.246, 5.997], [5.029, 1.244, 13.88], [8.119, 8.671, 4.787]], "Ge": [[3.14, 6.662, 0.953], [11.607, 6.832, 4.777], [4.742, 13.367, 3.983], [12.475, 4.025, 9.931], [6.959, 7.595, 13.64], [6.318, 4.567, 0.299]], "Te": [[2.351, 12.157, 12.622], [0.295, 2.662, 0.641], [6.857, 5.36, 5.188], [8.495, 2.278, 4.496], [13.234, 8.835, 4.363], [13.956, 10.828, 0.486], [0.171, 1.032, 9.07], [9.466, 8.231, 13.345], [11.686, 3.065, 5.457], [7.97, 5.394, 8.913], [0.571, 6.889, 1.366], [3.789, 10.06, 7.628], [12.092, 6.026, 8.288], [7.671, 11.054, 5.962], [14.479, 1.715, 4.537], [11.923, 1.762, 8.785], [4.995, 10.335, 11.31], [7.391, 8.354, 8.291], [3.703, 3.373, 8.731], [13.276, 13.299, 6.366], [0.399, 3.779, 10.712], [2.001, 13.089, 3.653], [10.602, 10.218, 1.974], [2.892, 4.507, 5.026], [2.8, 1.747, 12.642], [1.547, 6.651, 7.646], [14.097, 14.352, 12.422], [7.992, 10.979, 1.474], [3.834, 4.116, 1.035], [11.941, 1.617, 12.56], [5.075, 12.404, 1.496], [14.049, 13.595, 0.611], [8.933, 12.808, 9.342], [2.135, 12.185, 8.114], [7.124, 6.697, 1.614], [8.817, 2.553, 9.09], [10.788, 5.129, 11.599], [5.911, 1.787, 3.554], [10.659, 14.294, 1.075], [8.111, 13.685, 13.367], [6.293, 0.021, 7.054], [2.248, 9.559, 3.645], [8.215, 2.766, 0.674], [0.163, 6.228, 12.125], [3.383, 0.268, 10.318], [14.282, 10.657, 10.318], [11.227, 13.363, 10.89], [9.288, 13.368, 4.495], [10.954, 5.893, 2.447], [4.516, 8.058, 2.722], [13.638, 9.436, 7.871], [10.706, 10.944, 8.163], [2.448, 8.226, 9.823], [5.03, 10.817, 5.07]]}}, "structure_relaxed_by_dft": {"cubic_cell_side_angstrom": 14.694, "positions_angstrom": {"As": [[9.202, 5.527, 6.718], [6.302, 2.197, 12.031], [6.288, 8.289, 10.737], [2.169, 0.973, 3.831], [11.886, 3.61, 2.803], [0.363, 11.329, 6.48], [3.699, 5.728, 7.162], [12.43, 9.663, 11.763], [6.235, 7.911, 6.199], [5.643, 13.625, 13.118], [1.188, 7.023, 4.269], [4.589, 6.684, 9.994], [11.133, 11.634, 12.67], [8.582, 1.742, 12.835], [1.954, 10.724, 0.294], [3.034, 0.82, 6.147], [4.215, 5.717, 12.258], [5.082, 2.242, 5.965], [12.736, 5.705, 13.616], [12.928, 12.778, 3.835], [8.154, 13.571, 2.232], [3.383, 7.748, 13.432], [1.574, 2.613, 7.122], [9.181, 10.509, 11.583], [8.796, 1.13, 6.831], [9.944, 7.902, 6.404], [12.662, 3.392, 14.557], [10.646, 9.202, 10.028], [11.445, 0.087, 3.625], [6.06, 0.0, 10.888], [11.216, 11.048, 4.368], [6.639, 5.593, 12.61], [2.444, 13.057, 0.861], [14.374, 3.724, 3.086], [5.153, 9.401, 13.87], [13.164, 5.466, 6.054], [5.121, 1.204, 14.004], [8.136, 8.885, 4.946]], "Ge": [[3.399, 6.675, 0.953], [11.737, 7.123, 4.85], [4.644, 13.361, 3.967], [12.691, 4.088, 9.959], [7.054, 7.775, 13.717], [6.554, 4.629, 0.2]], "Te": [[2.383, 12.255, 12.866], [0.261, 2.587, 0.739], [6.939, 5.509, 5.393], [8.434, 2.589, 4.519], [13.316, 9.179, 4.515], [13.992, 10.841, 0.463], [0.29, 1.125, 8.926], [9.501, 8.56, 13.391], [11.626, 3.418, 5.43], [8.172, 5.607, 9.126], [0.879, 6.629, 1.625], [3.766, 10.224, 7.714], [12.191, 6.145, 8.412], [7.664, 11.21, 6.187], [14.433, 1.562, 4.614], [12.061, 1.866, 8.743], [4.894, 10.426, 11.401], [7.62, 8.453, 8.504], [3.671, 3.464, 8.584], [13.359, 13.327, 6.376], [0.43, 3.814, 10.856], [1.916, 13.027, 3.773], [10.652, 10.262, 1.91], [2.965, 5.072, 4.686], [2.875, 1.694, 12.78], [1.38, 6.775, 7.746], [14.141, 14.337, 12.678], [7.973, 10.93, 1.78], [4.102, 4.144, 0.981], [11.995, 1.443, 12.834], [5.004, 12.47, 1.441], [14.056, 13.588, 0.667], [9.119, 12.977, 9.305], [2.078, 12.325, 8.236], [7.387, 6.781, 1.483], [9.052, 2.654, 9.051], [11.024, 5.142, 11.724], [6.051, 1.548, 3.553], [10.414, 14.372, 1.224], [8.237, 13.852, 13.454], [6.362, 0.3, 7.198], [2.421, 9.34, 3.755], [8.341, 2.753, 0.624], [0.174, 6.238, 12.224], [3.498, 0.313, 10.41], [14.428, 10.698, 10.457], [11.374, 13.592, 10.874], [9.378, 13.443, 4.648], [11.318, 6.164, 2.451], [4.762, 8.179, 2.635], [13.756, 9.525, 7.951], [10.927, 11.084, 8.19], [2.476, 8.272, 9.911], [5.045, 10.867, 5.107]]}}, "run_times": ["melt and quench on a learned NEP in LAMMPS, and an anneal on PET-MAD-S 1.6, 6 runs (98 to 102 atoms): 695 to 932 s each on 4 vCPUs (AMD EPYC, Intel Xeon).", "r²SCAN+rVV10 relaxation in VASP, 6 runs (98 to 102 atoms): 860 to 1,870 s each on 16 vCPUs (AMD EPYC, Intel Xeon).", "r²SCAN response to a field in VASP, 3 runs (98 to 102 atoms): 2,110 to 3,707 s each on 16 vCPUs (AMD EPYC, Intel Xeon).", "r²SCAN+rVV10 force constants in VASP, 3 runs (98 to 102 atoms): 451 to 1,111 s each on 16 vCPUs (AMD EPYC, Intel Xeon).", "r²SCAN+rVV10 elastic constants in VASP, 6 runs (98 to 102 atoms): 916 to 2,270 s each on 16 vCPUs (AMD EPYC, Intel Xeon).", "HSE06 levels in VASP, 4 runs (98 to 102 atoms): 221 to 264 s each on 16 vCPUs (AMD EPYC, Intel Xeon).", "r²SCAN optical spectrum in VASP, 4 runs (98 to 102 atoms): 525 to 979 s each on 16 vCPUs (AMD EPYC, Intel Xeon).", "r²SCAN response to a field in VASP, with no result: 7,334 s on 16 vCPUs (AMD EPYC)."]}